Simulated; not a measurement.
{"formula": "Rb2BaZn2Se4", "space_group": "C2/m", "property": "relaxed structure and formation energy", "method": {"name": "r²SCAN+rVV10", "program": "dft"}, "notes": ["A learned potential took the relaxation's first steps, and DFT finished it. No distortion of lower symmetry was looked for, except any that an order of spins or orbitals brings, so the crystal may be unstable against one.", "The hull is built from a list of measured and predicted phases of these elements, in the same method. Most of those were relaxed by a learned potential and then loosely by DFT, which in a few left the potential's cell as it was.", "A label such as Se1 counts that element's sites, in the structure's order.", "The formation energy is relative to bcc Rb, bcc Ba, hcp Zn and trigonal Se.", "Our list of phases has no other structure of this formula, so none was compared.", "The gap in r²SCAN+rVV10 is typically 20 to 30% too narrow, by our tests."], "structure": {"cell": {"a": 16.816, "b": 4.267, "c": 8.459, "beta": 113.38}, "sites": [["Rb", "4i", 0.1251, 0, 0.5539], ["Ba", "2a", 0, 0, 0], ["Zn", "4i", 0.3271, 0, 0.033], ["Se", "4i", 0.2127, 0, 0.1562], ["Se", "4i", 0.4708, 0, 0.2518]], "relaxed_in": "r²SCAN+rVV10", "before_relaxation": {"source": "a calculated one from the Alexandria database", "space_group": "C2/m", "cell": {"a": 17.23, "b": 4.352, "c": 8.894, "beta": 115.67}, "sites": [["Rb", "4i", 0.1222, 0, 0.5709], ["Ba", "2a", 0, 0, 0], ["Zn", "4i", 0.3286, 0, 0.0358], ["Se", "4i", 0.2146, 0, 0.1478], ["Se", "4i", 0.4765, 0, 0.2482]]}}, "values": {"formation_energy_eV_per_atom": -1.369, "energy_above_hull_meV_per_atom": 40, "cohesive_energy_eV_per_atom": 3.38, "band_gap_eV": 1.9, "gap_is_direct": false, "least_direct_gap_eV": 2.0, "density_g_per_cm3": 4.5, "volume_Å3_per_atom": 30.95, "magnetic_order": "none", "dimensions_of_bonding": 3, "is_polar": false, "nearest_neighbours_Å": {"Zn–Se": 2.39, "Ba–Se": 3.19, "Rb–Se": 3.46}, "neighbours": {"Rb": "7 Se (6 at 3.46 to 3.56 and 1 at 4.17 Å), 3 Zn (2 at 3.90 and 1 at 4.13 Å) and 1 Rb at 3.94 Å [1 more Se at 4.71 Å]", "Ba": "6 Se (4 at 3.19 and 2 at 3.29 Å) [BaSe₆ octahedron, angles 81 to 99°]", "Zn": "4 Se (1 at 2.39, 1 at 2.52 and 2 at 2.59 Å) [ZnSe₄ tetrahedron, angles 102 to 114°]", "Se1": "3 Zn (1 at 2.52 and 2 at 2.59 Å), 1 Ba at 3.29 Å and 3 Rb (2 at 3.56 and 1 at 4.17 Å)", "Se2": "1 Zn at 2.39 Å, 2 Ba at 3.19 Å and 4 Rb (2 at 3.46 and 2 at 3.54 Å)"}, "shortest_distances_of_other_pairs_Å": {"Zn–Zn": 3.23, "Ba–Zn": 3.71}, "lowest_mixture_of_other_formulas": [{"formula": "Rb2Zn3Se4", "space_group": "Ibam", "share_of_atoms": 0.5, "formation_energy_eV_per_atom": -1.075, "structure_is_by_analogy": true}, {"formula": "Rb2ZnSe2", "space_group": "Ibam", "share_of_atoms": 0.278, "formation_energy_eV_per_atom": -1.223, "structure_is_by_analogy": true}, {"formula": "BaSe", "space_group": "Fm-3m", "share_of_atoms": 0.222, "formation_energy_eV_per_atom": -2.395, "structure_is_from": "the Materials Project"}], "energy_above_that_mixture_meV_per_atom": 40}, "notes_on_the_results": {"notes": ["Through its 6 Se, Ba shares edges with 2 Ba and 4 Zn, and corners with 2 Zn. Through its 4 Se, Zn shares edges with 2 Ba and 2 Zn, and corners with 1 Ba and 2 Zn (Zn–Se–Zn 111°). That count leaves out Rb.", "No moments survive from a start with parallel spins.", "The band gap is indirect, from the zone-boundary point k = (1, 0, −0.5) to Γ. The least direct gap lies at Γ. Here k is in the reciprocal axes of the conventional cell."], "on_the_method": {"known_error": "On compounds with a large volume per atom in our tests, it missed measured formation enthalpies by 0.06 eV per atom and volumes by 1.7% on average. Its competing phases and elements may have used any of our builds. Put on one zero, their energies agreed within 0.13 meV per atom in nine of ten, but about one magnetic run in fifty ended in another state."}}, "run_times": {"relaxation_and_ground_state": ["The learned potential PET-MAD, first guess at the structure, which DFT may not use (9 atoms): 15 s on 4 vCPUs (AMD EPYC).", "r²SCAN+rVV10 single point, 2 runs (9 atoms): 27 s (36 k-points, spin-polarised) and 28 s (144 k-points) on 4 vCPUs (Intel Xeon).", "r²SCAN+rVV10 relaxation (9 atoms, 36 k-points, 7 steps): 11 s on 16 vCPUs (Intel Xeon).", "r²SCAN+rVV10 single point with band energies (9 atoms, 36 k-points, bands at 86 k-points): 11 s on 16 vCPUs (Intel Xeon).", "r²SCAN+rVV10 single point with band energies, 2 runs (9 atoms, 36 k-points): 13 s (bands at 21 k-points) and 16 s (bands at 11 k-points) on 4 vCPUs (Intel Xeon).", "Together these used 12 vCPU-minutes."]}}